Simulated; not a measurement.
{"material": "amorphous SiO₂/largely crystalline HfO₂ with an oxide layer of 75% Zr and 25% Sn", "family": "dipole layers between amorphous silica and largely crystalline hafnia", "design": {"dopant": "Zr", "codopant": "Sn", "share": 25}, "added_cations_1e14_per_cm2": {"Sn": 1.81, "Zr": 5.44}, "method": "Learned potentials made this structure. NEP89 quenched the two films, and PET-MAD relaxed them, and then, with every mass set to 25 u, melted the middle of the stack at 5000 K, held it at 3200 K for 4.5 ps, cooled it to 1400 K in 9 ps and then to 100 K, and relaxed it. r²SCAN at 500 eV (PAW, Γ point, dipole correction) then relaxed it for up to 12 steps, towards 0.12 eV/Å. Atoms tagged 0 stayed where the potentials put them, and those tagged 2 moved as one body. The undoped stacks' and crystalline oxides' values were calculated beforehand in the DFT code, with the same PAW files. A threshold shift is the vacuum step of a blank, which is the same stack with a layer of HfO₂, less this stack's.", "check_against_measurements": "This method missed its check: for six elements, differences between mean shifts were 0.32 V off, where 0.25 was allowed and predicting no change gives 0.44. That supports a large change's direction, and not its size. The other quantities are unchecked. No measured shift was compared for Sn. No measured shift was compared for Zr.", "limits": "There is no silicon channel, gate metal or fixed charge, and the layer was put at the interface by hand. The potentials have no explicit long-range electrostatics. PET-MAD's energies favour large dipoles more than r²SCAN's do, so it probably exaggerates differences between layers. The slab's free faces can set its gap. The melt's height is fixed by an assumed volume for each oxide, which the added thickness mostly repeats.", "note": "This is one small glass. Its step scatters from glass to glass by 0.6 to 1.2 V, depending on the layer, so only the mean of many is a prediction. A state's shares are as the DFT code divides it among the atoms, and another division would give other shares.", "zero_of_the_shifts": "The blank only adds HfO₂ to HfO₂, which should shift nothing, yet its vacuum step lies 0.26 ± 0.05 V from that of the stack with no layer, for an unknown cause. So the zero of these shifts is unsure by about that much, and those from the blank were mostly more negative than the measured ones. This layer's mean shift is negative from the blank and positive from the stack with no layer, so the calculation doesn't show which way it moves a threshold.", "threshold_shift_of_all_cells_V": {"mean": -0.15, "standard_error": 0.069, "cells": 124, "mean_from_the_stack_with_no_layer": 0.107}, "r2SCAN": {"vacuum_step_hafnia_less_silica_eV": -0.577, "slab_gap_eV": 2.98, "highest_filled_state_shares": {"O": 0.95, "Si": 0.0, "Hf": 0.05, "Zr": 0.0, "Sn": 0.0}, "lowest_empty_state_shares": {"O": 0.56, "Si": 0.06, "Hf": 0.01, "Zr": 0.05, "Sn": 0.32}, "threshold_shift_V": -1.063, "largest_force_left_eV_per_angstrom": 0.079, "dopants": {"Sn": {"effective_coordination_number": 4.24, "oxygen_bond_angstrom": 1.982, "share_of_its_oxygens_on_Si": 0.78, "share_of_its_oxygens_on_Hf": 0.11}, "Zr": {"effective_coordination_number": 4.84, "oxygen_bond_angstrom": 2.039, "share_of_its_oxygens_on_Si": 0.28, "share_of_its_oxygens_on_Hf": 0.6}}, "Si_O_Si_bridges": 42, "oxygens_on_one_Si": 13, "O_O_bonds": 0}, "HSE06_on_that_structure": {"vacuum_step_hafnia_less_silica_eV": -0.64, "slab_gap_eV": 4.078}, "structure_from_the_learned_potentials": {"cell_angstrom": [10.5, 10.5, 29.0], "elements": "O O Si O Si O Si O O O O Si O Si O O Si O O O O O O Si O O O O Si O O O Si Si Si O O Si O O Si O Si O O Si Si O O Si O Si Si O Si Si O O O O O O O O O O O Si O O Si Si O O Hf Hf O O O Hf Hf O O O O Hf Hf O Hf O Hf Hf O O O O O O O Hf Hf O O O O O O O O O Hf Hf O O O Hf Hf O O Hf O Hf O O O O Hf O Hf Hf O Hf Hf O O O O O Hf O Hf O O O O O Zr O Zr Sn O Zr O O O O O O O O O Sn O Zr Zr Zr O O", "tags": "000011001110110101010000001100001000010110110011101011110100011001001010111221221112122122212111212211112111122112121222212221112221122212121221111111111111111111111111", "positions_angstrom": [[2.664, 7.051, 7.327], [5.564, 3.476, 7.799], [6.219, 0.589, 6.829], [2.446, 10.055, 8.739], [4.188, 4.5, 11.66], [6.134, 1.302, 10.27], [6.163, 3.412, 6.298], [1.375, 8.033, 5.295], [7.926, 9.717, 11.59], [4.243, 6.139, 11.894], [0.054, 7.419, 11.908], [8.824, 4.387, 7.116], [2.554, 4.323, 11.736], [7.283, 4.779, 10.737], [7.292, 1.156, 7.941], [0.566, 5.298, 10.402], [5.41, 6.345, 5.805], [4.047, 7.247, 9.605], [6.736, 7.254, 5.496], [10.38, 9.787, 9.917], [0.376, 8.959, 7.546], [8.032, 5.595, 7.796], [9.531, 3.603, 8.357], [0.558, 3.048, 8.379], [3.46, 4.846, 8.377], [6.916, 9.828, 6.094], [8.478, 4.967, 11.805], [7.452, 3.437, 9.798], [0.179, 8.973, 5.948], [4.008, 6.889, 5.111], [3.392, 2.081, 8.399], [5.607, 4.732, 5.481], [1.121, 3.964, 11.144], [7.649, 8.38, 6.286], [3.836, 6.4, 8.254], [9.908, 4.815, 5.976], [5.872, 1.86, 5.832], [9.329, 10.435, 11.014], [5.21, 6.528, 7.403], [1.349, 7.758, 9.667], [7.701, 4.869, 16.085], [7.77, 8.082, 7.897], [4.186, 7.617, 11.185], [9.355, 7.069, 9.586], [9.162, 8.438, 5.649], [3.307, 0.58, 7.777], [7.986, 6.796, 8.834], [10.377, 0.014, 12.27], [0.229, 3.408, 12.372], [0.934, 4.253, 5.87], [6.028, 4.416, 11.712], [4.21, 3.451, 8.663], [7.453, 1.809, 9.454], [5.578, 0.348, 12.75], [1.058, 9.195, 8.953], [6.486, 9.453, 12.339], [0.987, 2.714, 5.249], [4.41, 3.516, 10.288], [1.383, 4.032, 7.4], [1.86, 5.415, 5.237], [4.829, 0.07, 7.525], [1.118, 2.908, 9.885], [8.79, 1.25, 10.214], [2.594, 0.757, 6.322], [7.766, 3.491, 6.317], [1.269, 7.03, 16.384], [0.278, 0.039, 5.441], [2.464, 6.873, 5.707], [5.582, 8.451, 11.438], [0.528, 1.597, 7.63], [0.203, 6.848, 10.415], [1.073, 1.298, 6.1], [7.678, 4.981, 17.758], [6.511, 8.933, 13.893], [6.24, 3.433, 18.515], [2.538, 8.713, 23.469], [1.067, 8.716, 22.075], [7.717, 8.338, 17.809], [9.038, 8.724, 21.868], [2.54, 1.711, 23.468], [6.149, 6.974, 18.486], [2.411, 6.926, 20.101], [5.463, 7.212, 16.534], [1.392, 10.464, 23.889], [10.163, 10.481, 20.141], [2.539, 5.209, 23.466], [10.456, 3.462, 22.353], [4.967, 0.134, 20.217], [7.792, 5.214, 23.453], [3.837, 6.962, 23.838], [5.202, 6.963, 22.363], [3.597, 1.718, 19.752], [3.836, 10.462, 23.843], [7.699, 6.869, 19.837], [10.307, 5.174, 18.296], [4.969, 3.41, 20.197], [9.039, 1.713, 21.871], [7.662, 3.546, 19.952], [1.07, 5.212, 22.07], [5.2, 10.463, 22.365], [8.884, 5.209, 19.727], [5.094, 5.168, 18.353], [7.454, 1.785, 18.155], [2.327, 5.084, 18.204], [3.784, 8.717, 21.882], [7.703, 6.343, 15.459], [10.194, 6.973, 20.167], [2.224, 1.927, 18.215], [1.14, 10.413, 16.488], [6.314, 8.714, 22.069], [5.203, 3.462, 22.362], [1.049, 3.518, 18.724], [10.186, 3.484, 20.266], [6.316, 1.711, 22.076], [3.536, 5.244, 15.335], [10.457, 6.964, 22.351], [8.923, 8.64, 19.595], [9.089, 6.966, 23.821], [6.646, 10.461, 23.887], [7.791, 8.715, 23.454], [9.042, 5.215, 21.868], [3.646, 8.64, 19.767], [1.392, 3.463, 23.889], [9.087, 10.466, 23.831], [3.788, 1.71, 21.882], [2.493, 10.329, 19.653], [8.791, 1.697, 19.728], [7.712, 10.335, 19.724], [7.794, 1.712, 23.458], [10.454, 10.466, 22.355], [3.836, 3.459, 23.838], [0.349, 8.758, 15.866], [6.187, 0.124, 18.41], [6.316, 5.214, 22.068], [6.647, 3.467, 23.884], [1.394, 6.961, 23.884], [5.291, 8.798, 18.623], [9.087, 3.465, 23.824], [7.263, 8.269, 15.771], [3.788, 5.209, 21.882], [3.617, 5.196, 19.799], [1.07, 1.714, 22.073], [6.648, 6.965, 23.882], [4.952, 6.903, 20.226], [4.949, 1.794, 18.2], [7.609, 2.38, 12.972], [3.451, 7.183, 16.087], [4.2, 1.69, 15.195], [4.54, 3.637, 15.038], [5.914, 2.239, 11.98], [3.017, 8.607, 11.739], [1.125, 6.831, 18.483], [2.968, 7.943, 17.933], [1.347, 8.701, 14.215], [8.824, 4.068, 15.22], [6.962, 6.168, 9.948], [4.456, 3.342, 12.97], [10.188, 1.906, 18.291], [3.791, 8.863, 15.077], [10.484, 8.696, 18.181], [6.189, 10.141, 16.342], [1.167, 8.962, 12.363], [9.006, 8.971, 15.331], [4.941, 10.38, 14.826], [8.99, 3.717, 13.249], [0.942, 0.267, 18.379], [2.43, 3.48, 20.192], [6.292, 3.946, 15.955]]}, "structure_after_r2SCAN": {"cell_angstrom": [10.5, 10.5, 29.0], "elements": "O O Si O Si O Si O O O O Si O Si O O Si O O O O O O Si O O O O Si O O O Si Si Si O O Si O O Si O Si O O Si Si O O Si O Si Si O Si Si O O O O O O O O O O O Si O O Si Si O O Hf Hf O O O Hf Hf O O O O Hf Hf O Hf O Hf Hf O O O O O O O Hf Hf O O O O O O O O O Hf Hf O O O Hf Hf O O Hf O Hf O O O O Hf O Hf Hf O Hf Hf O O O O O Hf O Hf O O O O O Zr O Zr Sn O Zr O O O O O O O O O Sn O Zr Zr Zr O O", "tags": "000011001110110101010000001100001000010110110011101011110100011001001010111221221112122122212111212211112111122112121222212221112221122212121221111111111111111111111111", "positions_angstrom": [[2.664, 7.051, 7.327], [5.564, 3.476, 7.799], [6.219, 0.589, 6.829], [2.446, 10.055, 8.739], [4.282, 4.427, 11.667], [6.157, 1.274, 10.286], [6.163, 3.412, 6.298], [1.375, 8.033, 5.295], [8.018, 9.633, 11.536], [4.309, 6.072, 11.884], [0.073, 7.443, 11.902], [8.824, 4.387, 7.116], [2.646, 4.237, 11.755], [7.338, 4.736, 10.758], [7.292, 1.156, 7.941], [0.667, 5.305, 10.463], [5.41, 6.345, 5.805], [4.085, 7.219, 9.608], [6.736, 7.254, 5.496], [10.381, 9.78, 9.863], [0.376, 8.959, 7.546], [8.032, 5.595, 7.796], [9.531, 3.603, 8.357], [0.558, 3.048, 8.379], [3.46, 4.846, 8.377], [6.916, 9.828, 6.094], [8.562, 4.89, 11.796], [7.474, 3.414, 9.784], [0.179, 8.973, 5.948], [4.008, 6.889, 5.111], [3.392, 2.081, 8.399], [5.607, 4.732, 5.481], [1.212, 3.936, 11.145], [7.649, 8.38, 6.286], [3.836, 6.4, 8.254], [9.908, 4.815, 5.976], [5.872, 1.86, 5.832], [9.386, 10.412, 10.992], [5.21, 6.528, 7.403], [1.376, 7.753, 9.661], [8.0, 4.731, 16.054], [7.77, 8.082, 7.897], [4.248, 7.556, 11.194], [9.408, 7.018, 9.558], [9.162, 8.438, 5.649], [3.307, 0.58, 7.777], [8.009, 6.789, 8.842], [10.465, -0.001, 12.221], [0.33, 3.317, 12.347], [0.934, 4.253, 5.87], [6.098, 4.355, 11.744], [4.21, 3.451, 8.663], [7.466, 1.789, 9.462], [5.738, 0.226, 12.77], [1.076, 9.181, 8.944], [6.618, 9.331, 12.337], [0.987, 2.714, 5.249], [4.475, 3.522, 10.261], [1.383, 4.032, 7.4], [1.86, 5.415, 5.237], [4.829, 0.07, 7.525], [1.154, 2.913, 9.865], [8.805, 1.234, 10.227], [2.594, 0.757, 6.322], [7.766, 3.491, 6.317], [1.64, 6.891, 16.355], [0.278, 0.039, 5.441], [2.464, 6.873, 5.707], [5.66, 8.361, 11.462], [0.528, 1.597, 7.63], [0.241, 6.839, 10.423], [1.073, 1.298, 6.1], [8.018, 4.854, 17.712], [6.751, 8.804, 13.875], [6.619, 3.25, 18.507], [2.95, 8.53, 23.45], [1.479, 8.533, 22.056], [8.098, 8.126, 17.761], [9.45, 8.541, 21.849], [2.952, 1.528, 23.449], [6.544, 6.779, 18.472], [2.799, 6.746, 20.092], [5.817, 7.034, 16.534], [1.804, 10.282, 23.87], [10.567, 10.303, 20.119], [2.951, 5.026, 23.447], [10.867, 3.28, 22.334], [5.378, -0.033, 20.192], [8.204, 5.032, 23.434], [4.249, 6.779, 23.819], [5.614, 6.781, 22.344], [3.992, 1.54, 19.737], [4.248, 10.28, 23.824], [8.097, 6.689, 19.824], [10.686, 4.997, 18.276], [5.372, 3.223, 20.18], [9.45, 1.531, 21.852], [8.068, 3.382, 19.914], [1.482, 5.029, 22.051], [5.612, 10.28, 22.346], [9.287, 5.034, 19.724], [5.465, 4.978, 18.336], [7.836, 1.602, 18.157], [2.711, 4.925, 18.185], [4.196, 8.534, 21.863], [7.995, 6.174, 15.354], [10.599, 6.797, 20.145], [2.614, 1.748, 18.203], [1.486, 10.257, 16.479], [6.726, 8.532, 22.05], [5.615, 3.28, 22.343], [1.444, 3.34, 18.702], [10.59, 3.301, 20.242], [6.728, 1.529, 22.057], [3.831, 5.063, 15.337], [10.869, 6.781, 22.332], [9.312, 8.452, 19.578], [9.501, 6.784, 23.802], [7.058, 10.279, 23.868], [8.203, 8.532, 23.435], [9.454, 5.033, 21.848], [4.047, 8.456, 19.761], [1.804, 3.281, 23.87], [9.499, 10.284, 23.812], [4.2, 1.528, 21.863], [2.908, 10.149, 19.628], [9.192, 1.517, 19.708], [8.122, 10.138, 19.681], [8.206, 1.53, 23.439], [10.866, 10.284, 22.336], [4.248, 3.276, 23.819], [0.673, 8.608, 15.878], [6.569, -0.058, 18.402], [6.728, 5.032, 22.049], [7.059, 3.284, 23.864], [1.806, 6.778, 23.865], [5.696, 8.608, 18.628], [9.499, 3.282, 23.805], [7.588, 8.111, 15.744], [4.2, 5.027, 21.863], [4.002, 5.022, 19.789], [1.482, 1.532, 22.054], [7.06, 6.783, 23.863], [5.35, 6.711, 20.205], [5.33, 1.617, 18.17], [7.698, 2.327, 13.002], [3.809, 6.994, 16.114], [4.511, 1.533, 15.213], [4.832, 3.472, 15.043], [6.013, 2.127, 12.036], [3.078, 8.559, 11.709], [1.508, 6.653, 18.47], [3.344, 7.774, 17.938], [1.588, 8.695, 14.175], [9.134, 3.908, 15.224], [7.021, 6.142, 9.98], [4.538, 3.211, 12.963], [10.574, 1.724, 18.269], [4.063, 8.674, 15.087], [10.85, 8.516, 18.157], [6.497, 9.949, 16.337], [1.24, 8.94, 12.36], [9.331, 8.802, 15.311], [5.203, 10.203, 14.864], [9.125, 3.644, 13.241], [1.339, 0.091, 18.375], [2.827, 3.304, 20.166], [6.605, 3.806, 15.909]]}, "run_times": ["melt and quench of 2 cells with the learned potential PET-MAD, 64 runs (168 atoms): 4,384 to 7,392 s each on 4 vCPUs (AMD EPYC).", "r²SCAN relaxation, 128 runs (168 atoms): 112 to 1,447 s each on 16 vCPUs (AMD EPYC, Intel Xeon).", "HSE06 single point, 4 runs (168 atoms): 461 to 690 s each on 16 vCPUs (AMD EPYC, Intel Xeon)."]}